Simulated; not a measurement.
{"formula": "CaMg4V3O12", "space_group": "Cc", "property": "magnetic ground state among collinear orders", "method": {"name": "r²SCAN+U (U = 1 eV on V)", "program": "dft", "known_error": "On oxides and halides with a U in our tests, it told rightly whether a magnet has a net moment or is an antiferromagnet in 158 of 184, missed measured ordered moments by 0.3 μB on average, and gave an order to 10 of 11 that really have none. Its competing phases and elements may have used any of our builds. Put on one zero, their energies agreed within 0.13 meV per atom in nine of ten, but about one magnetic run in fifty ended in another state."}, "notes": ["The moments are spins alone, and a site's is that within a sphere whose radius is about 0.4 of its atom's shortest bond.", "A label such as V1 counts that element's sites, in the structure's order.", "A U can give moments to a compound with one d electron that really has none, as it does the metal SrVO₃, and VO₂, whose ions really pair."], "caution": "Some of these results are doubtful; see the notes after them.", "values": {"magnetic_order": "ferromagnetic", "kind_of_order_is_decided_in_this_method": false, "net_moment_μB_per_formula_unit": 1.0, "magnetisation_T": 0.051, "site_moments_μB": {"V1": 0.74}, "list_of_orders": [{"order": "parallel spins", "energy_meV_per_magnetic_atom": 0}, {"order": "spins opposed in none of the V1–V1 pairs at 5.67 Å, all at 6.22 Å and all at 6.89 Å", "energy_meV_per_magnetic_atom": 0.1}, {"order": "spins opposed in half of the V1–V1 pairs at 5.67 Å, half at 6.22 Å and none at 6.89 Å", "energy_meV_per_magnetic_atom": 0.1}, {"order": "spins opposed in half of the V1–V1 pairs at 5.67 Å, half at 6.22 Å and half at 6.89 Å", "energy_meV_per_magnetic_atom": 0.2}, {"order": "spins opposed in all of the V1–V1 pairs at 5.67 Å, all at 6.22 Å and none at 6.89 Å", "energy_meV_per_magnetic_atom": 0.2}]}, "structure": {"cell": {"a": 9.75, "b": 9.747, "c": 10.698, "beta": 116.22}, "sites": [["Ca", "4a", 0.0005, 0.131, 0.0004], ["Mg", "4a", 0.125, 0.3741, 0.2544], ["Mg", "4a", 0.1266, 0.131, 0.747], ["Mg", "4a", 0.2176, 0.3686, 0.9547], ["Mg", "4a", 0.2711, 0.1269, 0.5462], ["V", "4a", 0.3319, 0.1633, 0.2504], ["V", "4a", 0.4189, 0.4237, 0.75], ["V", "4a", 0.4948, 0.1213, 1.0005], ["O", "4a", 0.0202, 0.2667, 0.816], ["O", "4a", 0.0676, 0.4618, 0.4017], ["O", "4a", 0.0897, 0.0218, 0.3791], ["O", "4a", 0.1213, 0.2517, 0.59], ["O", "4a", 0.1974, 0.2803, 0.1197], ["O", "4a", 0.2288, 0.0086, 0.1775], ["O", "4a", 0.2859, 0.2324, 0.3873], ["O", "4a", 0.2899, 0.4696, 0.8126], ["O", "4a", 0.3216, 0.1986, 0.9086], ["O", "4a", 0.4043, 0.4733, 0.1145], ["O", "4a", 0.4399, 0.2625, 0.6946], ["O", "4a", 0.4664, 0.001, 0.6014]], "relaxed_in": "r²SCAN+U (U = 1 eV on V)", "starting_structure": "a guess, made by putting other elements into another crystal's structure, and relaxing or resizing it with learned potentials"}, "ground_state": {"method": "r²SCAN+U", "program": "dft", "energy_above_hull_meV_per_atom": 4}, "notes_on_the_results": {"notes": ["By their coarse meshes of k-points, the list's energies can be several meV off.", "The lowest orders that were compared lie within 1 meV per magnetic atom of each other, so in this method the crystal would order only below about 10 K, if at all, unless other pairs of spins couple more strongly.", "The magnetic order is undecided, since the lowest states are too close to rank with confidence. One of them has opposed spins and no net moment, and the values are for another.", "This is the lowest state found from eight collinear starts. The list's distances and energies, per magnetic atom, are from rougher runs with fewer k-points, on the structure relaxed from parallel spins. The list leaves out further states, from +0.2 up. The atoms that count as magnetic here are 1/3 of the V.", "The electrons with a U may settle in several states, and this is the lowest that a search found in this cell."]}}